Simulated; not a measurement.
{"formula": "Sr5Ga2Ge", "space_group": "I4/mcm", "property": "relaxed structure and formation energy", "method": {"name": "r²SCAN", "program": "dft", "known_error": "On alloys and other crystals with few anions or none in our tests, it missed measured formation enthalpies by 0.05 eV per atom and volumes by 1.5% on average. Its competing phases and elements may have used any of our builds. Put on one zero, their energies agreed within 0.13 meV per atom in nine of ten, but about one magnetic run in fifty ended in another state."}, "notes": ["A learned potential took the relaxation's first steps, and DFT finished it. No distortion of lower symmetry was looked for, except any that an order of spins or orbitals brings, so the crystal may be unstable against one.", "The hull is built from a list of measured and predicted phases of these elements, in the same method. Most of those were relaxed by a learned potential and then loosely by DFT, which in a few left the potential's cell as it was.", "The states at the Fermi level are averaged over about 0.1 eV.", "A label such as Sr1 counts that element's sites, in the structure's order.", "The formation energy is relative to fcc Sr (ferromagnetic in r²SCAN, unlike the real metal; the moments lower that metal by about 8 meV per Sr atom), α-Ga and diamond Ge.", "Our list of phases has no other structure of this formula, so none was compared."], "caution": "Some of these results are doubtful; see the notes after them.", "values": {"formation_energy_eV_per_atom": -0.462, "energy_above_hull_meV_per_atom": 39, "cohesive_energy_eV_per_atom": 2.78, "band_gap_eV": 0.0, "states_at_fermi_level_per_eV_per_atom": 0.48, "unenhanced_sommerfeld_coefficient_mJ_per_K2_per_mol_of_atoms": 1.13, "density_g_per_cm3": 3.96, "volume_Å3_per_atom": 34.07, "magnetic_order": "ferromagnetic", "kind_of_order_is_decided_in_this_method": false, "net_moment_μB_per_formula_unit": 1.45, "dimensions_of_bonding": 3, "is_polar": false, "nearest_neighbours_Å": {"Ga–Ga": 2.45, "Sr–Ga": 3.36, "Sr–Ge": 3.47}, "neighbours": {"Sr1": "4 Ga at 3.38 Å, 8 Sr at 3.82 Å and 2 Ge at 3.99 Å", "Sr2": "3 Ga (2 at 3.36 and 1 at 3.41 Å), 2 Ge at 3.47 Å and 8 Sr at 3.73 to 4.29 Å", "Ga": "1 Ga at 2.45 Å and 8 Sr (4 at 3.36, 2 at 3.38 and 2 at 3.41 Å)", "Ge": "10 Sr (8 at 3.47 and 2 at 3.99 Å)"}, "lowest_mixture_of_other_formulas": [{"formula": "Sr8Ga7", "space_group": "P2_13", "share_of_atoms": 0.536, "formation_energy_eV_per_atom": -0.481, "structure_is_from": "the Materials Project"}, {"formula": "Sr2Ge", "space_group": "Pnma", "share_of_atoms": 0.375, "formation_energy_eV_per_atom": -0.649, "structure_is_from": "the Materials Project"}, {"formula": "Sr", "share_of_atoms": 0.089}], "energy_above_that_mixture_meV_per_atom": 39}, "structure": {"cell": {"a": 8.262, "c": 15.976}, "sites": [["Sr", "4c", 0, 0, 0], ["Sr", "16l", 0.1803, 0.6803, 0.145], ["Ga", "8h", 0.395, 0.895, 0], ["Ge", "4a", 0, 0, 0.25]], "relaxed_in": "r²SCAN", "before_relaxation": {"source": "a calculated one from the Alexandria database", "space_group": "I4/mcm", "cell": {"a": 8.314, "c": 16.021}, "sites": [["Sr", "4c", 0, 0, 0], ["Sr", "16l", 0.1794, 0.6794, 0.1449], ["Ga", "8h", 0.3932, 0.8932, 0], ["Ge", "4a", 0, 0, 0.25]]}}, "notes_on_the_results": {"notes": ["The relaxed crystal is itself among the listed phases, one from Alexandria.", "The magnetic order is undecided, since the lowest states are too close to rank with confidence. DFT often gives a metal weak moments that the real one lacks, so this one's may not be real."]}, "run_times": {"relaxation_and_ground_state": ["The learned potential PET-MAD, first guess at the structure, which DFT may not use (16 atoms): 12 s on 4 vCPUs (Intel Xeon).", "r²SCAN single point, 2 runs (16 atoms): 13 s (5×5×5 k-mesh, light settings) and 15 s (16 k-points, spin-polarised) on 4 vCPUs (AMD EPYC).", "r²SCAN single point, 10 runs (16 atoms): from 7 s to 35 s (both of those: 5×5×5 k-mesh, spin-polarised, light settings) on 16 vCPUs, summing to 3.5 min.", "r²SCAN relaxation, 3 runs (16 atoms): from 8 s (75 k-points, 4 steps) to 22 s (75 k-points, spin-polarised, 5 steps) on 16 vCPUs (AMD EPYC), summing to 51 s.", "r²SCAN single point with band energies (16 atoms, 200 k-points, bands at 61 k-points, spin-polarised): 25 s on 16 vCPUs (AMD EPYC).", "Together these used 79 vCPU-minutes."]}}